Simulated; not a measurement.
{"title": "Zn(CH₃)₂(g) → ZnCH₃* + CH₃*, at two top atoms that face each other across a trough (bare In and bare P) on InP(110)", "sort": "dissociative adsorption", "process": "epitaxy on InP from the vapour, or its doping, pretreatment or contamination", "equation": "Zn(CH₃)₂(g) → ZnCH₃* + CH₃*", "surface": "InP(110): unreconstructed, and the face of cleavage rather than the usual one of growth. It is clean. The site is two top atoms that face each other across a trough (In and P), which are bare. In the equation, * marks a group on the surface.", "molecules": ["dimethylzinc"], "series": [{"series": "dissociative adsorption, as the site changes (reaction: Zn(CH₃)₂(g) → ZnCH₃* + CH₃*; crystal: InP; face: (110); cover of the other sites: none)", "what_changes": "the site", "here": "at two top atoms that face each other across a trough (bare In and bare P)"}, {"series": "dissociative adsorption, as the reaction changes (crystal: InP; face: (110); cover of the other sites: none; at two top atoms that face each other across a trough (bare In and bare P))", "what_changes": "the reaction", "here": "Zn(CH₃)₂(g) → ZnCH₃* + CH₃*"}, {"series": "dissociative adsorption, as the crystal changes (reaction: Zn(CH₃)₂(g) → ZnCH₃* + CH₃*; face: (110); cover of the other sites: none; site: two top atoms that face each other across a trough)", "what_changes": "the crystal", "here": "InP, at two top atoms that face each other across a trough (bare In and bare P)"}], "method": {"slab": "The slab has 5 atomic layers, and was built at the bulk's r²SCAN+rVV10 lattice constants. Its lowest layer is held, as is the underside's ending of H. The top's reconstruction and cover were chosen, and weren't tested against others. For this record DFT relaxed all but the 24 held atoms of the slab's 72 (In₃₀P₃₀H₁₂), in a periodic cell of 12.49 by 11.77 Å at 90° (1.47 nm²) that is 27.5 Å high.", "dft": "Plane-wave PAW DFT in our DFT code, with a cutoff of 510 eV (around which the plane waves fade out), a 2×2 mesh of k-points shifted from Γ by 0.5 and 0.5 of a step, Gaussian smearing of 0.02 eV and a dipole correction. Each gas is one molecule in a box, at the same cutoff. Structures were converged on r²SCAN+rVV10's own forces, to 0.03 eV/Å unless a doubt says otherwise, by our optimiser, in which a learned potential only chooses the next point. Each energy is then a single point with a search for lower electronic states, magnetic ones included. The values in HSE06-D3(BJ), rev-vdW-DF2, RPBE and ωB97M-V are such single points on r²SCAN+rVV10's structures, and not those methods' own minima or saddles. RPBE has no dispersion term, so can put a state that dispersion binds, as it does a large adsorbed molecule, far too high.", "search": "Paths were searched with the potential PET-MAD (PET-MAD-S 1.6, learned from r²SCAN without spin), with D3(BJ) added. From 2 choices of reacting atoms it relaxed 102 poses with the bonds half made, tried to climb from 16 of them to saddles, and drove the bonds from 10 other starts, and found 15 paths, repeats included. The choices were of these sorts: ZnCH₃ goes to the In atom and CH₃ to the P atom; ZnCH₃ goes to the P atom and CH₃ to the In atom. One of the lowest paths was then tried in DFT. Each saddle has a negative curvature in DFT, and was followed down on both sides. A lower path, or another reaction altogether, may exist. Any barrier between the gas and the path's start wasn't searched for in DFT.", "zero_point_terms": "They are harmonic, from the vibrations of 17 atoms at and around the reacting bonds, with all the others held. Each is for r²SCAN+rVV10's own states, and needn't suit a method whose value is between others.", "warnings": "The optimiser's points go through the program's interface for dynamics, which can warn of a trajectory's energy whenever the search jumps to an unrelated structure. A real change of electronic state at a given structure shows against its single point, and is then listed as a doubt."}, "known_errors": ["This sort of step missed our check against measurements. Against 3 measured activation energies of hydrides' and HCl's sticking on Si(001) and Ge(001), with zero-point terms added and the lowest of our mechanisms for each, r²SCAN+rVV10 was off by 0.33 eV on average (98% of their mean size), and too low in each. On the same structures the error was 0.26 eV (77%) in HSE06-D3(BJ), 0.21 eV (62%) in rev-vdW-DF2, 0.19 eV (57%) in RPBE. An apparent activation energy of sticking is only a rough measure of the saddle's energy from the gas.", "In 94 random steps of this kind, a second search with two to four times the tries found a path more than 0.1 eV lower, or one with no barrier, in 6, where barriers averaged 1.0 eV. Six slower ones hadn't ended, and neither search can find a mechanism that wasn't among its routes.", "On our structures, mostly of non-metals, VASP's single points repeated 133 of r²SCAN+rVV10's barriers to 0.008 eV on average (1% of their mean size), and 159 reaction energies to 0.012 eV (1%). A finer k-mesh moved such values by under 0.01 eV on average (under 1%), and by 0.17 eV at most.", "Energies are electronic ones, extrapolated to no smearing, with no zero-point, thermal or entropy terms and no spin–orbit coupling. They hold for this slab and coverage, and the slab's size wasn't varied for this case."], "reacting_bonds": {"site_and_mechanism": "ZnCH₃ goes to the P atom and CH₃ to the In atom", "bonds_to_form": ["Zn73–P10", "C74–In8"], "bonds_to_break": ["Zn73–C74"]}, "outcome": "One saddle was found on the path.", "values": [{"quantity": "barrier", "definition": "The energy of the saddle less that of the adsorbed complex. The path itself starts 0.16 eV above the latter, and no barrier between those two was calculated. In RPBE, another of the path's saddles or minima gives a larger value, which is the one given.", "eV": null}, {"quantity": "saddle's energy from the gas", "definition": "The energy of the saddle less that of the reactants apart. It's negative where the saddle lies below the gas's level.", "eV": null}, {"quantity": "reverse barrier", "definition": "The energy of the saddle less that of the path's end.", "eV": {"r²SCAN+rVV10": 0.14, "HSE06-D3(BJ)": 0.15, "rev-vdW-DF2": 0.16, "RPBE": 0.19, "ωB97M-V": 0.2}, "agreement": "The slab's 4 methods with dispersion span 0.06 eV, or 43% of r²SCAN+rVV10's value.", "zero_point_term_to_add_eV": {"r²SCAN+rVV10": -0.03}}, {"quantity": "largest rise", "definition": "Each method's own largest rise from one state to a later one, between the reactants and the products, among the states that it calculated. In r²SCAN+rVV10 it's from the adsorbed complex to the saddle.", "eV": null}, {"quantity": "adsorption energy", "definition": "The energy of the adsorbed complex less that of the reactants apart. It's negative where the gas binds, before it reacts. Only places near the reacting sites were searched.", "eV": {"r²SCAN+rVV10": -0.99, "HSE06-D3(BJ)": -1.05, "rev-vdW-DF2": -0.63, "RPBE": 0.31, "ωB97M-V": -0.96}, "agreement": "The slab's 4 methods with dispersion agree on the sign, and span 0.42 eV, or 42% of r²SCAN+rVV10's value. RPBE, without dispersion, has the opposite sign to r²SCAN+rVV10.", "zero_point_term_to_add_eV": {"r²SCAN+rVV10": 0.01}}, {"quantity": "reaction energy", "definition": "The energy of the path's end less that of the reactants apart. It's negative where the step releases energy. The product is the minimum in which this path ends, and may not be the lowest.", "eV": {"r²SCAN+rVV10": -0.91, "HSE06-D3(BJ)": -1.01, "rev-vdW-DF2": -0.66, "RPBE": -0.04, "ωB97M-V": -0.86}, "agreement": "The slab's 4 methods with dispersion agree on the sign, and span 0.35 eV, or 38% of r²SCAN+rVV10's value. RPBE, without dispersion, has the same sign as r²SCAN+rVV10.", "zero_point_term_to_add_eV": {"r²SCAN+rVV10": 0.04}}, {"quantity": "reaction energy to the lowest product found", "definition": "The same equation's energy, to the lowest product of a separate search over sites and conformers, which a learned potential proposed and DFT relaxed. No path to that product was calculated. This case's series take this value. Its route or site, before it relaxed: ZnCH₃ goes to the P atom and CH₃ to the In atom. In it In8 is bonded to C74, P4, P5 and P20; P10 is bonded to Zn73, In1, In2 and In22; Zn73 is bonded to C78 and P10; C74 is bonded to H76, H75, H77 and In8. It's the lower of the two in r²SCAN+rVV10, but in RPBE the product of the plain reaction energy lies lower.", "eV": {"r²SCAN+rVV10": -1.05, "HSE06-D3(BJ)": -1.15, "rev-vdW-DF2": -0.78, "RPBE": 0.04, "ωB97M-V": -1.04}, "agreement": "The slab's 4 methods with dispersion agree on the sign, and span 0.37 eV, or 35% of r²SCAN+rVV10's value. RPBE, without dispersion, has the opposite sign to r²SCAN+rVV10."}], "states": {"about": "All of these are r²SCAN+rVV10's, unless a key names another method. An atom's number is its place in the cell, and a bonded neighbour is any atom within about 1.3 times the sum of the covalent radii, which at a saddle can be a mere contact. Energies count from the surface before the step, with any arriving gas far away. An imaginary wavenumber is from DFT's curvature along a direction that the optimiser's model gave, so its size is a lower limit. A slab's gap and edges are those of the whole thin slab at its k-points, surface states and underside included, so they aren't the material's own. Those points omit Γ, so they can overstate even the slab's gap, and serve only to compare states. Where a molecule has no bound empty level, its LUMO is a state of its box. The dipole is the whole cell's, and is positive where its positive end is on top.", "in_order": [{"state": "the surface before the step", "is": "a minimum", "bonded_neighbours_Å": {"In8": "P5 2.51, P4 2.51, P20 2.52", "P10": "In1 2.51, In2 2.51, In22 2.57"}, "bader_charges_e": {"In8": 0.87, "P10": -0.83}, "gap_eV": {"r²SCAN+rVV10": 1.96, "HSE06-D3(BJ)": 2.37}, "band_edges_from_the_vacuum_eV": {"r²SCAN+rVV10": {"highest_filled": -5.62, "lowest_empty": -3.65}, "HSE06-D3(BJ)": {"highest_filled": -5.82, "lowest_empty": -3.45}}, "dipole_e_Å": -0.02}, {"state": "the arriving gas", "is": "a molecule of ZnC₂H₆", "lengths_Å": {"Zn73–C74": 1.91}, "bonded_neighbours_Å": {"Zn73": "C78 1.91, C74 1.91", "C74": "H77 1.09, H75 1.09, H76 1.09, Zn73 1.91"}, "bader_charges_e": {"Zn73": 0.8, "C74": -0.37}, "homo_lumo_gap_eV": {"r²SCAN+rVV10": 5.88, "HSE06-D3(BJ)": 6.15}}, {"state": "the adsorbed complex", "is": "a minimum off the path, the lowest that was found with the gas whole, which may lie at another site", "energy_eV": -0.99, "lengths_Å": {"Zn73–C74": 2.0, "Zn73–P11": 2.52, "C74–In8": 2.71}, "bonded_neighbours_Å": {"In8": "P5 2.51, P20 2.54, P4 2.54, C74 2.71", "P11": "Zn73 2.52, In3 2.53, In2 2.53, In23 2.60", "Zn73": "C78 2.00, C74 2.00, P11 2.52", "C74": "H75 1.10, H76 1.10, H77 1.10, Zn73 2.00, In8 2.71"}, "bader_charges_e": {"In8": 0.97, "P11": -0.94, "Zn73": 0.82, "C74": -0.47, "sum over the atoms from the gas": -0.08}, "gap_eV": {"r²SCAN+rVV10": 2.02, "HSE06-D3(BJ)": 2.44}, "dipole_e_Å": 0.18, "other_bonds_since_the_reactants": "In9–C78 and P11–Zn73 formed"}, {"state": "the path's start", "is": "a minimum", "energy_eV": -0.83, "lengths_Å": {"Zn73–P10": 2.81, "C74–In8": 2.67, "Zn73–C74": 1.98}, "bonded_neighbours_Å": {"In8": "P5 2.53, P4 2.53, P20 2.55, C74 2.67", "P10": "In2 2.52, In1 2.52, In22 2.58, Zn73 2.81", "Zn73": "C78 1.93, C74 1.98, P10 2.81", "C74": "H76 1.09, H77 1.09, H75 1.10, Zn73 1.98, In8 2.67"}, "bader_charges_e": {"In8": 0.97, "P10": -0.9, "Zn73": 0.83, "C74": -0.43, "sum over the atoms from the gas": 0.01}, "gap_eV": {"r²SCAN+rVV10": 1.99, "HSE06-D3(BJ)": 2.4}, "dipole_e_Å": 0.08}, {"state": "the saddle", "is": "a saddle", "energy_eV": -0.77, "lengths_Å": {"Zn73–P10": 2.45, "C74–In8": 2.41, "Zn73–C74": 2.11}, "angles_deg": {"C74–Zn73–P10": 102, "Zn73–C74–In8": 155}, "imaginary_wavenumber_per_cm": 203, "bonded_neighbours_Å": {"In8": "C74 2.41, P5 2.55, P4 2.55, P20 2.58", "P10": "Zn73 2.45, In2 2.53, In1 2.53, In22 2.60", "Zn73": "C78 1.94, C74 2.11, P10 2.45", "C74": "H76 1.08, H77 1.09, H75 1.09, Zn73 2.11, In8 2.41"}, "bader_charges_e": {"In8": 0.99, "P10": -0.96, "Zn73": 0.82, "C74": -0.53, "sum over the atoms from the gas": 0.03}, "gap_eV": {"r²SCAN+rVV10": 1.96, "HSE06-D3(BJ)": 2.38}, "dipole_e_Å": 0.03}, {"state": "the path's end", "is": "a minimum", "energy_eV": -0.91, "lengths_Å": {"Zn73–P10": 2.28, "C74–In8": 2.22, "Zn73–C74": 2.62}, "bonded_neighbours_Å": {"In8": "C74 2.22, P5 2.56, P4 2.58, P20 2.61", "P10": "Zn73 2.28, In1 2.55, In2 2.55, In22 2.62", "Zn73": "C78 1.93, P10 2.28", "C74": "H76 1.09, H75 1.09, H77 1.10, In8 2.22"}, "bader_charges_e": {"In8": 1.03, "P10": -0.97, "Zn73": 0.78, "C74": -0.38, "sum over the atoms from the gas": 0.0}, "gap_eV": {"r²SCAN+rVV10": 1.9, "HSE06-D3(BJ)": 2.33}, "dipole_e_Å": 0.12}]}, "structures": {"about": "Positions in Å of the reacting groups and the atoms that hold them, with the vacuum along +z. The slab is periodic in its plane, so two bonded atoms may be printed a cell apart. The minima and saddles are r²SCAN+rVV10's.", "the path's start": "In1 -0.02 11.29 15.33; In2 4.19 11.35 15.28; P4 2.07 4.12 15.98; P5 6.24 4.15 15.99; In8 4.15 5.48 15.51; P10 2.11 10.08 15.91; P20 4.17 7.24 13.66; In22 2.11 8.73 13.72; Zn73 3.72 9.20 18.04; C74 3.95 7.34 17.42; H75 4.81 7.47 16.76; H76 4.16 6.63 18.22; H77 3.01 7.13 16.92; C78 3.75 10.83 19.08; H79 4.27 10.69 20.03; H80 4.26 11.63 18.54; H81 2.73 11.16 19.29", "the saddle": "In1 -0.07 11.34 15.33; In2 4.25 11.37 15.27; P4 2.07 4.09 15.98; P5 6.23 4.16 16.02; In8 4.13 5.57 15.66; P10 2.11 10.15 15.83; P20 4.17 7.21 13.67; In22 2.13 8.70 13.68; Zn73 2.88 9.14 17.93; C74 3.66 7.30 17.27; H75 4.45 7.86 16.78; H76 3.88 6.76 18.19; H77 2.70 7.17 16.79; C78 2.72 10.13 19.59; H79 2.76 9.47 20.46; H80 3.54 10.85 19.68; H81 1.78 10.69 19.62"}, "run_times": ["relaxations with the learned potential PET-MAD and D3(BJ) (72 atoms): 19 s on 8 vCPUs (AMD EPYC).", "search for the step's paths with the learned potential PET-MAD and D3(BJ) (81 atoms): 1,762 s on 16 vCPUs (Intel Xeon).", "r²SCAN+rVV10 relaxation in our DFT code, with the learned potential PET-MAD choosing the steps, 6 runs (72 to 81 atoms): 41 to 190 s each on 16 vCPUs (AMD EPYC, AMD EPYC 9755, Intel Xeon 6975P-C).", "r²SCAN+rVV10 single point in our DFT code, with a search for lower electronic states, 9 runs (72 to 81 atoms): 69 to 334 s each on 16 vCPUs (AMD EPYC, AMD EPYC 9755, Intel Xeon).", "r²SCAN+rVV10 relaxation of a molecule in our DFT code, with the learned potential PET-MAD choosing the steps (9 atoms): 16 s on 8 vCPUs (AMD EPYC).", "r²SCAN+rVV10 single point of a molecule in our DFT code, with a search for lower electronic states (9 atoms): 17 s on 8 vCPUs (AMD EPYC).", "r²SCAN+rVV10 search for saddles and their ends in our DFT code, with the learned potential PET-MAD choosing the steps (81 atoms): 1,065 s on 16 vCPUs (Intel Xeon 6975P-C).", "search for the lowest product with the learned potential PET-MAD and D3(BJ) (81 atoms): 188 s on 16 vCPUs (Intel Xeon).", "rev-vdW-DF2 single point in our DFT code, with a search for lower electronic states, 2 runs (72 to 81 atoms): 60 to 103 s each on 16 vCPUs (AMD EPYC).", "RPBE single point in our DFT code, with a search for lower electronic states, 2 runs (72 to 81 atoms): 41 to 54 s each on 16 vCPUs (AMD EPYC).", "HSE06-D3(BJ) single point in our DFT code, with a search for lower electronic states (81 atoms): 26 s on one H100.", "ωB97M-V single point in our DFT code, with a search for lower electronic states (81 atoms): 74 s on one H100.", "rev-vdW-DF2 single point of a molecule in our DFT code, with a search for lower electronic states (9 atoms): 94 s on 8 vCPUs (Intel Xeon).", "RPBE single point of a molecule in our DFT code, with a search for lower electronic states (9 atoms): 56 s on 8 vCPUs (Intel Xeon).", "HSE06-D3(BJ) single point of a molecule in our DFT code, with a search for lower electronic states (9 atoms): 121 s on 8 vCPUs (Intel Xeon).", "ωB97M-V single point of a molecule in our DFT code, with a search for lower electronic states (9 atoms): 247 s on 8 vCPUs (Intel Xeon).", "HSE06-D3(BJ) single point in our DFT code, with a search for lower electronic states (72 atoms): 20 s on one H200.", "ωB97M-V single point in our DFT code, with a search for lower electronic states (72 atoms): 55 s on one H200.", "rev-vdW-DF2 single points on 4 structures in our DFT code, with a search for lower electronic states (81 atoms): 387 s on 16 vCPUs (AMD EPYC).", "RPBE single points on 4 structures in our DFT code, with a search for lower electronic states (81 atoms): 346 s on 16 vCPUs (AMD EPYC).", "HSE06-D3(BJ) single points on 4 structures in our DFT code, with a search for lower electronic states (81 atoms): 121 s on one H100.", "ωB97M-V single points on 4 structures in our DFT code, with a search for lower electronic states (81 atoms): 266 s on one H100.", "r²SCAN+rVV10 force constants by finite differences in our DFT code, 5 runs (72 to 81 atoms): 435 to 2,095 s each on 16 vCPUs (AMD EPYC, Intel Xeon).", "r²SCAN+rVV10 force constants by finite differences in our DFT code (9 atoms): 778 s on 8 vCPUs (Intel Xeon)."]}